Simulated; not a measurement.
{"molecule": "WH5", "what": "The cross section and rate for the ionisation of tungsten pentahydride by electrons, with its polarisability, in the gas", "formula": "H5W", "about": "Each species is calculated as one molecule in vacuum, in its lowest form found. Molecules are chosen to fill series, and some have never been made.", "series": ["The ions of MH5, in the gas", "The ions of WX5, in the gas", "The ions of WHₙ, in the gas", "The ions of WH₅₋ₙFₙ, in the gas", "The ions of WH₅₋ₙClₙ, in the gas"], "method": {"structure": "The lowest form found of the neutral, a doublet, from starts that the learned potential OrbMol-v2 proposed. It was relaxed in ωB97X-D3(BJ), in PySCF.", "cross_section": "The binary-encounter-Bethe (BEB) model of Kim and Rudd (Phys. Rev. A 50, 3954), a formula with no fitted constant, on the binding and kinetic energies of Hartree–Fock orbitals from PySCF 2.15.1. Those are in def2-TZVP. The level with the largest share (99%) of the orbital that ωB97X-D3(BJ)'s ion lacks is moved to ωB97M-V's vertical ionisation energy, as is any that lies above that, and the others keep Hartree–Fock's energies, which are often too deep. The rates depend strongly on those levels, so they're rougher than the peak. It's the total over all the ions that a collision gives, but leaves out excitation followed by autoionisation. Orbitals of like energies are listed together. Atoms beyond Ne have that basis uncontracted, and SBKJC core potentials, after Huo and Kim (Chem. Phys. Lett. 319, 576). Ionisation from those cores is left out.", "on_G₀W₀'s_levels": "The same sum, on ωB97X-D3(BJ)'s orbitals in that basis, with their binding energies from PySCF's G₀W₀ (density-fitted, by analytic continuation), and with no level moved. Each estimates a band of the photoelectron spectrum, without spin–orbit coupling, though beyond about 20 eV a real band often breaks up into satellites. Levels that DFT puts deeper than 40 eV only keep DFT's energies, and are marked so. A level's make-up is Löwdin's, in the free atoms' orbitals. Each spin has levels of its own, which only roughly stand for the ion's multiplets.", "dipole_and_polarisability": "ωB97M-V without its VV10 term, in PySCF, with all electrons in x2c-TZVPPall and diffuse functions. The polarisability is the electronic part alone, from the dipole in small static fields."}, "checks_against_measurements": ["On 1 measured peak cross section of a transition metal's compound, BEB on Hartree–Fock's levels is off by 0.30 Å² (2.0%), but that is too few to judge. BEB on G₀W₀'s levels is off by 9.7%.", "The rates, and the cross sections away from the peak, aren't checked.", "On 23 measured first photoelectron bands of transition metals' compounds (mostly closed shells), G₀W₀ is off by a mean of 0.25 eV (2.6%) and at most 0.7 eV, which passes the limit of 5% that was set beforehand. Their deeper levels aren't checked.", "On 16 measured polarisabilities (of hydrides, halides, three metallocenes and OsO4), ωB97M-V is off by a mean of 0.31 Å³ (3.6%), which passes the limit of 6% that was set beforehand, as do its trends. It had no case like this one, so this counts as unchecked."], "vertical_ionisation_energy_eV": {"ωB97M-V": 8.73, "PBE0-D3(BJ)": 8.76, "r²SCAN-D4": 8.79, "B2GP-PLYP-D3(BJ)": 8.72, "CCSD(T)": 8.72}, "Hartree–Fock_orbitals_[binding_eV,kinetic_eV,electrons]": [[10.8, 43.9, 1, "moved to the ionisation energy"], [11.6, 27.7, 1], [11.9, 30.6, 1], [12.4, 24.1, 2], [12.7, 23.5, 2], [13.2, 22.4, 2], [15.1, 15.1, 2], [53.2, 50.2, 2], [53.9, 49.9, 1], [55.4, 49.5, 3], [94.7, 36.7, 2]], "BEB_cross_section_Å²": {"10 eV": 0.0949, "12 eV": 0.271, "15 eV": 1.35, "20 eV": 3.45, "30 eV": 5.93, "50 eV": 7.44, "70 eV": 7.59, "100 eV": 7.19, "200 eV": 5.53, "500 eV": 3.18, "1000 eV": 1.92}, "its_peak": {"eV": 65, "Å²": 7.6}, "BEB_rate_coefficient_for_Maxwellian_electrons_m³_per_s": {"kT = 2 eV": {"value": 2.2e-16, "with_the_methods'_highest_and_lowest_ionisation_energies": [2.2e-16, 2.2e-16]}, "kT = 3 eV": {"value": 1.8e-15, "with_the_methods'_highest_and_lowest_ionisation_energies": [1.8e-15, 1.8e-15]}, "kT = 5 eV": {"value": 1.2e-14, "with_the_methods'_highest_and_lowest_ionisation_energies": [1.2e-14, 1.2e-14]}, "kT = 10 eV": {"value": 5.9e-14, "with_the_methods'_highest_and_lowest_ionisation_energies": [5.9e-14, 5.9e-14]}}, "on_G₀W₀'s_levels": {"G₀W₀_levels_[binding_eV,kinetic_eV,electrons,make-up]": [[8.7, 42.2, 1, "97% W 5d"], [10.9, 30.0, 2, "61% W 5d, 38% H 1s"], [11.6, 25.3, 2, "56% H 1s, 40% W 5d"], [11.8, 24.5, 2, "61% H 1s, 36% W 5d"], [12.2, 23.5, 2, "64% H 1s, 32% W 5d"], [14.1, 15.0, 2, "62% H 1s, 32% W 6s"], [48.6, 50.0, 3, "98% W 5p", "DFT's"], [49.4, 49.7, 3, "98% W 5p", "DFT's"], [84.7, 37.2, 2, "97% W 5s", "DFT's"]], "BEB_cross_section_Å²": {"10 eV": 0.106, "12 eV": 0.44, "15 eV": 1.94, "20 eV": 4.25, "30 eV": 6.82, "50 eV": 8.31, "70 eV": 8.42, "100 eV": 7.93, "200 eV": 6.05, "500 eV": 3.46, "1000 eV": 2.07}, "its_peak": {"eV": 62, "Å²": 8.45}, "BEB_rate_coefficient_for_Maxwellian_electrons_m³_per_s": {"kT = 2 eV": 3.1e-16, "kT = 3 eV": 2.4e-15, "kT = 5 eV": 1.5e-14, "kT = 10 eV": 7e-14}, "agreement": "Its first level, at 8.65 eV, is 1% below ωB97M-V's vertical ionisation energy without its spin–orbit shift. Its peak is 11% above that on Hartree–Fock's levels, and its rate at kT = 3 eV is 34% above theirs."}, "in_ωB97M-V": {"dipole_moment_D": 1.26, "mean_polarisability_Å³": 7.27}, "atoms_in_ωB97X-D3(BJ)_Å": "W 0.000 0.000 0.000; H -0.833 -0.920 -1.160; H 0.960 -0.090 -1.364; H 0.931 1.321 -0.426; H -0.881 1.400 0.385; H 0.548 -0.899 1.368", "run_times": ["ωB97X-D3(BJ) relaxations of a neutral species, with its vibrations, and its single points in four functionals and with spin–orbit coupling, and its ions at that structure, its Hartree–Fock orbitals and its dipole in small fields, in PySCF (6 atoms): 275 s on 4 vCPUs (AMD EPYC).", "ωB97X-D3(BJ) single points of a neutral and its cation, with the neutral's Hartree–Fock orbitals and G0W0 levels, in PySCF (6 atoms): 9 s on 4 vCPUs (AMD EPYC)."]}